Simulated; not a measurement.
{"material": "amorphous Si₄₅Al₃₈Sc₁₇ oxynitride with 35% N", "family": "silicate, aluminate and oxynitride glasses", "design": {"Al": 38, "Mg": 0, "Sr": 0, "La": 0, "Y": 0, "Sc": 17, "Ta": 0, "Ti": 0, "nitrogen": 35}, "nominal_atomic_percent": {"Si": 18.23, "Al": 15.4, "Sc": 6.89, "O": 38.66, "N": 20.82}, "method": "A learned potential (a NEP fitted to r²SCAN) cooled 16 melts of about 401 atoms from 3789 K at 7 K/ps in LAMMPS. Anions were kept from pairing in the melts, and any percentage of N in the name is of the anions. The densities and neighbours are the potential's, at 300 K, over the 16 that stayed amorphous. The mean coordination counts the anions around a cation, which lie within 2.4 Å of Al, 2.75 Å of Sc and 2.1 Å of Si, or 0.1 Å more for nitrogen. The neighbours are counted in the same way. The rest are means over small cells, which the potential quenched faster. r²SCAN in the DFT code relaxed the atoms without spin, in a cell whose volume the potential had set, and HSE06 was run on the result. A gap lies between a cell's highest filled and lowest empty levels at Γ, so tail and defect states count. The formation energy is from the elements' crystals and O₂ and N₂ molecules, with no correction. The quench is many orders of magnitude faster than any real melt's, and the glass has no hydrogen or pores, so a deposited film may be denser or lighter. This composition may crystallise, unmix or lose nitrogen when it is really melted.", "check_against_measurements": {"summary": "This method's density was compared with 56 measurements on bulk silicate, aluminate and oxynitride glasses, of which 23 were new after the potential's last refit. It was 4% low on average and 11% low at worst, in the only glass with Ta, and a change between two glasses was off by 3.7% (root mean square). Only one glass had Ti, and every one with nitrogen also had Mg, Sr, Sc, Y or La. The number density is the same quantity over the known mean mass, so it has the same errors. No deposited film was compared, and nor was any gap, formation energy or coordination number.", "properties": {"density": {"bar": "met", "least_change_taken_as_resolved": "8%"}, "number density": {"bar": "met", "least_change_taken_as_resolved": "8%"}}}, "density_g_per_cm3": {"mean": 2.987, "standard_error": 0.009}, "atoms_per_nm3": {"mean": 83.755, "standard_error": 0.26}, "mean_coordination": {"mean": 4.405, "standard_error": 0.011}, "formation_energy_ev_per_atom": {"mean": -2.396, "standard_error": 0.017}, "r2scan_gap_ev": {"mean": 3.191, "standard_error": 0.168}, "hse06_gap_ev": {"mean": 4.31, "standard_error": 0.156}, "each_glass_density_g_per_cm3": [2.985, 3.049, 3.033, 2.956, 2.96, 2.982, 2.993, 2.973, 3.011, 3.014, 3.007, 2.949, 2.927, 2.972, 3.041, 2.933], "neighbours": {"Al": {"O": {"number": 2.81, "distance_angstrom": 1.827}, "N": {"number": 1.461, "distance_angstrom": 1.897}}, "Sc": {"O": {"number": 4.138, "distance_angstrom": 2.191}, "N": {"number": 1.624, "distance_angstrom": 2.285}}, "Si": {"O": {"number": 1.974, "distance_angstrom": 1.656}, "N": {"number": 2.032, "distance_angstrom": 1.725}}}, "small_cells": {"asked": 6, "relaxed": 6, "with_hse06": 6, "whose_relaxation_ended_early": 0, "with_crystalline_order": 0}, "run_times": ["a learned potential's quench at 7 K/ps in LAMMPS, 4 melts to a run, 4 runs (400 to 402 atoms): 5,781 to 5,871 s each on 4 vCPUs (AMD EPYC).", "a learned potential's quench of 6 small cells in LAMMPS (79 atoms): 314 s on 4 vCPUs (AMD EPYC).", "r²SCAN relaxation, 6 runs (79 atoms): 18 to 86 s each on 16 vCPUs (Intel Xeon).", "r²SCAN single point, 6 runs (79 atoms): 6 to 18 s each on 16 vCPUs (Intel Xeon).", "HSE06 single point, 6 runs (79 atoms): 14 to 35 s each on 16 vCPUs (Intel Xeon)."]}